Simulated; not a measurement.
{"formula": "Au5In2", "space_group": "C2/c", "property": "Mössbauer parameters", "of": {"nucleus": "197Au"}, "method": {"name": "r²SCAN", "program": "dft", "known_error": "Those of linear gold(I) were 11 to 38% too small, and those of square-planar gold(III) up to 1.9 mm/s off, most of all where the measured one is near zero."}, "notes": ["Spin–orbit coupling is left out, which can move the gradients at and beside Au and In. In our tests it moved some heavy elements' by next to nothing, and Bi's in Bi₂Se₃ by over half."], "caution": "Some of these results are doubtful; see the notes after them.", "structure": {"cell": {"a": 13.581, "b": 5.049, "c": 7.72, "beta": 96.86}, "sites": [["Au", "4e", 0, 0.1741, 0.25], ["Au", "8f", 0.0748, 0.3389, 0.6067], ["Au", "8f", 0.2229, 0.3705, 0.3285], ["In", "8f", 0.1324, 0.1672, 0.961]], "relaxed_in": "r²SCAN", "starting_structure": "a calculated one from the Alexandria database"}, "values": {"sites": {"Au1": {"isomer_shift_mm_per_s": null, "quadrupole_splitting_mm_per_s": 0.97, "Vzz_1e21_V_per_m2": 8.9, "asymmetry": 0.45, "Vzz_axis": "along a"}, "Au2": {"isomer_shift_mm_per_s": null, "quadrupole_splitting_mm_per_s": 0.72, "Vzz_1e21_V_per_m2": 6.29, "asymmetry": 0.73, "Vzz_axis": "at 34° to its shortest bond (to In)"}, "Au3": {"isomer_shift_mm_per_s": null, "quadrupole_splitting_mm_per_s": -1.14, "Vzz_1e21_V_per_m2": -10.7, "asymmetry": 0.14, "Vzz_axis": "at 81° to its shortest bond (to In)"}}}, "ground_state": {"method": "r²SCAN", "program": "dft", "energy_above_hull_meV_per_atom": 11, "magnetic_order": "none"}, "notes_on_the_results": {"notes": ["The parameters are for atoms at rest. Velocities are for the γ ray of 77.3 keV. The splitting has the sign of eQVzz, for the ground level's tabulated quadrupole moment Q of +547 mb (Stone, IAEA, INDC(NDS)-0833, 2021). A site's number counts its element's sites in the structure's order.", "At Au1 the isomer shift comes out as +0.69 mm/s.", "At Au1, a coarser mesh of k-points changes the quadrupole splitting by 0.05 mm/s.", "At Au2 the isomer shift comes out as +0.45 mm/s.", "At Au2, a coarser mesh of k-points changes the quadrupole splitting by 0.04 mm/s.", "At Au3 the isomer shift comes out as +0.68 mm/s.", "By Löwdin's projections in the DFT code, Au1's d orbitals hold 9.72 electrons, and dxy + dx²−y² − (dxz + dyz)/2 − dz² is −0.01, with z along the axis of Vzz; Au2's d orbitals hold 9.72 electrons, and dxy + dx²−y² − (dxz + dyz)/2 − dz² is 0.00, with z along the axis of Vzz; Au3's d orbitals hold 9.72 electrons, and dxy + dx²−y² − (dxz + dyz)/2 − dz² is 0.00, with z along the axis of Vzz. These counts move charge from anions to cations, so they compare only between sites with like neighbours, and to about 0.03 electron. A positive imbalance makes Vzz more positive, but uneven p orbitals, which aren't counted, often outweigh it.", "The isomer shift is against a source in Pt, from the density at the nucleus by a straight line that is fitted to the measured shifts of 12 sites. It misses those by nearly a fifth of their range, so the shift isn't given as a value."]}, "run_times": {"this_property": ["r²SCAN single point with electric field gradients (14 atoms, 800 k-points): 91 s on 16 vCPUs (Intel Xeon).", "r²SCAN single point with electric field gradients on a coarser k-mesh as a check (14 atoms, 360 k-points): 68 s on 4 vCPUs (Intel Xeon).", "r²SCAN single point (14 atoms, 360 k-points): 22 s on 16 vCPUs (AMD EPYC).", "Together these used 35 vCPU-minutes."]}}